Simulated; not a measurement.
{"formula": "ZnS", "space_group": "P3m1", "property": "band gap", "method": {"name": "HSE06, without phonons or spin–orbit coupling, but for the values that name the coupling", "program": "dft", "known_error": "In our tests on 150 semiconductors to which it gave 1 to 4 eV, HSE06 missed the measured gap by 0.3 eV on average, and was up to about 1 eV too narrow in ionic ones."}, "values": {"band_gap_eV": 3.4, "gap_type": "direct", "valence_top_at": "Γ", "conduction_bottom_at": "Γ", "least_direct_gap_eV": 3.4, "band_gap_with_spin_orbit_eV": 3.38}, "measured": ["Measured on ZnS (sphalerite, F-43m): band gap 3.6 eV (at Γ).", "Measured on ZnS (sphalerite, F-43m): band gap 3.54 eV (298 K).", "Measured on ZnS (zincblende, F-43m): band gap 3.85 eV (19 K, measured value quoted from literature).", "Measured on ZnS (sphalerite, F-43m): band gap 3.6 eV.", "Measured on ZnS (sphalerite, F-43m): band gap 3.7 eV (0 K)."], "structure": {"cell": {"a": 3.809, "c": 43.622}, "sites": [["Zn", "1a", 0, 0, 0], ["Zn", "1a", 0, 0, 0.143], ["Zn", "1a", 0, 0, 0.2861], ["Zn", "1a", 0, 0, 0.5003], ["Zn", "1a", 0, 0, 0.7144], ["Zn", "1b", "1/3", "2/3", 0.0714], ["Zn", "1b", "1/3", "2/3", 0.2145], ["Zn", "1b", "1/3", "2/3", 0.3575], ["Zn", "1b", "1/3", "2/3", 0.6431], ["Zn", "1b", "1/3", "2/3", 0.8572], ["Zn", "1c", "2/3", "1/3", 0.4289], ["Zn", "1c", "2/3", "1/3", 0.5718], ["Zn", "1c", "2/3", "1/3", 0.7858], ["Zn", "1c", "2/3", "1/3", 0.9287], ["S", "1a", 0, 0, 0.0535], ["S", "1a", 0, 0, 0.1966], ["S", "1a", 0, 0, 0.3397], ["S", "1a", 0, 0, 0.5539], ["S", "1a", 0, 0, 0.7679], ["S", "1b", "1/3", "2/3", 0.125], ["S", "1b", "1/3", "2/3", 0.2681], ["S", "1b", "1/3", "2/3", 0.411], ["S", "1b", "1/3", "2/3", 0.6966], ["S", "1b", "1/3", "2/3", 0.9108], ["S", "1c", "2/3", "1/3", 0.4823], ["S", "1c", "2/3", "1/3", 0.6253], ["S", "1c", "2/3", "1/3", 0.8393], ["S", "1c", "2/3", "1/3", 0.9822]], "relaxed_in": "r²SCAN", "starting_structure": "a calculated one from the Materials Project"}, "ground_state": {"method": "r²SCAN", "program": "dft", "energy_above_hull_meV_per_atom": 0, "band_gap_eV": 2.73, "magnetic_order": "none"}, "notes_on_the_results": {"notes": ["The gap with spin–orbit coupling is HSE06's, less the 0.02 eV that the coupling takes from the gap in r²SCAN on this structure."]}, "run_times": {"this_property": ["HSE06 single point with band energies (28 atoms, 36 k-points, bands at 1 k-point): 87 s on 16 vCPUs (AMD EPYC).", "r²SCAN+SOC single point with band energies (28 atoms, 36 k-points, with a search for the band edges over many further k-points): 88 s on 16 vCPUs (AMD EPYC).", "Together these used 47 vCPU-minutes.", "Of these, the runs added for a study of the band edges with spin–orbit coupling (methods run: r²SCAN+SOC) used 23 vCPU-minutes.", "A calculation may also rest on runs that weren't added for it."]}}